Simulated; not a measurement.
{"formula": "ZrS3", "space_group": "P2_1/m", "property": "point defect", "of": {"defect": "As on S's site", "site": ["S", "2e", 0.0274, 0.25, 0.8285]}, "method": {"name": "DD-RSH-CAM supercell at one k-point, with the atoms held where r²SCAN+rVV10 left them after a search in PBEsol, and corrected for its size", "program": "VASP 6.6.1, with our DFT code for the band gap and the permittivities, and pydefect 0.10.1 for the correction", "known_error": "Four deep acceptors' levels were 0.4 to 1.2 eV deeper than measured."}, "notes": ["Charges from +3 to −1 were calculated, in a supercell of 48 atoms whose images lie 9.8 Å apart. There, at one mean-value k-point, away from Γ, VASP relaxed 17 defect structures with PBEsol, and then, with r²SCAN+rVV10, the best at each charge that the defect held. A relaxation stops, often at its first step in the second functional, once it is predicted to gain under 4 meV more in the first or 8 meV in the second, and that gain is counted. One that runs out of steps may have up to 50 meV left. The size correction (after Kumagai and Oba) uses a static permittivity of 6.0 to 15.4 by axis. Of three sites it is on the one that is lowest at a charge of −1, by 0.02 and 0.82 eV in PBEsol. Its other charges were started only there, and on another site its levels may differ.", "Only the nearest neighbours are listed, so longer bonds may be left out.", "The remaining notes are on the crystal's structure and ground state.", "The gap in r²SCAN+rVV10 is typically 20 to 30% too narrow, by our tests."], "caution": "Some of these results are doubtful; see the notes after them.", "values": {"host_band_gap_eV": 2.24, "stable_charges": [3, 2, 1, 0, -1], "transition_levels": [{"charges": "+3/+2", "above_valence_band_eV": 0.18, "below_conduction_band_eV": 2.06}, {"charges": "+2/+1", "above_valence_band_eV": 0.67, "below_conduction_band_eV": 1.57}, {"charges": "+1/0", "above_valence_band_eV": 1.3, "below_conduction_band_eV": 0.94}, {"charges": "0/-1", "above_valence_band_eV": 1.48, "below_conduction_band_eV": 0.76}]}, "structure": {"cell": {"a": 5.147, "b": 3.637, "c": 9.014, "beta": 97.38}, "sites": [["Zr", "2e", 0.2153, 0.25, 0.3453], ["S", "2e", 0.0274, 0.25, 0.8285], ["S", "2e", 0.626, 0.25, 0.8317], ["S", "2e", 0.7375, 0.25, 0.4456]], "relaxed_in": "r²SCAN+rVV10", "starting_structure": "a calculated one from the Materials Project"}, "ground_state": {"method": "r²SCAN+rVV10", "program": "our DFT code", "energy_above_hull_meV_per_atom": 0, "magnetic_order": "none"}, "notes_on_the_results": {"notes": ["VASP then ran DD-RSH-CAM on five of the defect's structures and on the perfect cell, with the atoms held. Those are the states that were stable in r²SCAN or might become so, and the hybrid hasn't tested any other charge. The valence-band top is the perfect cell's highest level, moved by r²SCAN's step from its k-point to the true top, and the gap of 2.2 eV is DD-RSH-CAM's by our DFT code. DD-RSH-CAM's share of exact exchange falls from 100% at short range to 14% at long range, which is the inverse of the crystal's electronic permittivity, and is half way between at 0.4 Å. Where a band edge is made of d levels whose shell isn't full, DD-RSH-CAM's gap can be far too wide: by 1 to 3 eV in the monoxides from MnO to NiO (Liu et al., 2020, J. Phys.: Condens. Matter 32, 015502). In our tests it is 0.7 eV too wide in TiO₂, whose shell is empty, and in LiCoO₂, whose cobalt has no moment, it is 6.5 eV where HSE06 gives 4.2.", "As the Fermi level rises through the gap, the defect's charge goes from +3 to +2, then +1, then 0, then −1. (+3/+2) lies 0.18 eV above the valence-band top and 2.06 eV below the conduction-band bottom. (+2/+1) lies 0.67 eV above the valence-band top and 1.57 eV below the conduction-band bottom. (+1/0) lies 1.30 eV above the valence-band top and 0.94 eV below the conduction-band bottom. (0/−1) lies 1.48 eV above the valence-band top and 0.76 eV below the conduction-band bottom.", "Counting from the valence-band top, the study from r²SCAN+rVV10's energies, in HSE06's gap of 2.0 eV, has (+3/+2) at 0.04 eV; (+2/+1) at 0.49 eV; (+1/0) at 1.02 eV; (0/−1) at 1.32 eV. That puts (+3/+2) 1.95 eV, (+2/+1) 1.49 eV, (+1/0) 0.96 eV and (0/−1) 0.66 eV below HSE06's conduction-band bottom.", "At a charge of −1, it has 1 S at 2.25 Å and 2 Zr at 2.66 Å, where S had 1 S at 2.07 Å and 2 Zr at 2.61 Å. At a charge of 0, with one unpaired electron and 52% of the atoms' spin on one As, it has 1 S at 2.20 Å, where S had 1 S at 2.07 Å. At a charge of +1, it has 2 S at 2.21 to 2.39 Å, where S had 1 S at 2.07 Å, and lies 0.9 Å off the site. At a charge of +2, with one unpaired electron and 53% of the atoms' spin on one As, it has 2 S at 2.18 to 2.31 Å, where S had 1 S at 2.07 Å, and lies 0.9 Å off the site. At a charge of +3, it has 4 S at 2.25 to 2.64 Å, where S had 1 S at 2.07 Å, and lies 1.9 Å off the site, and one S atom has moved 1.3 Å towards the defect's site.", "That near the valence-band top, and at so high a charge, (+3/+2) may not lie in the gap at all, given the error of the correction for the cell's size.", "The charge 0 is stable by only 0.09 eV, which is within this method's error, so it may not be stable at all."]}, "run_times": {"this_property": ["Our DFT code, r²SCAN DFPT permittivity and Born charges with their ground state (8 atoms, 96 k-points, 96-point k-mesh for the density and further k-points of its own for the field's response): 12 s on 16 vCPUs (AMD EPYC).", "Our DFT code, RPA@r²SCAN dielectric matrix at one q-point with its ground state (8 atoms, 4 k-points, 698 empty bands, 150 eV screening cutoff): 10 s on 16 vCPUs (AMD EPYC).", "Our DFT code, DD-RSH-CAM single point (8 atoms, 96 k-points): 78 s on 16 vCPUs (Intel Xeon).", "Our DFT code, DD-RSH-CAM's screened stand-in single point with band energies (8 atoms, 96 k-points, bands at 3 k-points): 61 s on 16 vCPUs (AMD EPYC).", "Our DFT code, r²SCAN single point, 2 runs (8 atoms): 8 s (60 k-points) and 21 s (210 k-points) on 4 vCPUs (Intel Xeon).", "Our DFT code, r²SCAN single point with band energies, 4 runs (8 atoms): from 9 s (60 k-points, bands at 125 k-points) to 20 s (120 k-points, bands at 4 k-points) on 4 vCPUs (Intel Xeon), summing to 58 s.", "Our DFT code, HSE06 single point with band energies (8 atoms, 96 k-points, bands at 3 k-points): 46 s on 16 vCPUs (AMD EPYC).", "Our DFT code, r²SCAN DFPT Γ-point phonons, permittivity and Born charges with their ground state (8 atoms, 96 k-points, 96-point k-mesh for the density and further k-points of its own for the field's response): 16 s on 16 vCPUs (AMD EPYC).", "pydefect, finite-size charge corrections, 22 runs: 2 to 3 s each on 4 vCPUs, summing to 47 s.", "Its runs, timed or not, include those on the perfect crystal, and the semilocal search for the defect's structures."]}}